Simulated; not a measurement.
{"formula": "Li5La5Si4N12", "space_group": "P-4b2", "property": "point defect", "of": {"defect": "Cr on Li's site", "site": ["Li", "2c", 0, 0.5, 0]}, "method": {"name": "r²SCAN supercell at one k-point, searched from several starting structures in PBEsol, corrected for its size, and set against HSE06's band edges", "program": "VASP 6.6.1, with our DFT code for the band edges and the permittivity, and pydefect 0.10.1 for the correction", "known_error": "Twenty-nine levels of Ti to Cu, nearly all in tetrahedral semiconductors, were 0.2 eV from measured ones on average, but both in gaps of over 3.5 eV were 0.8 too high; formation energies were 0.5 eV off for Schottky and Frenkel pairs, nearly all in halides, and a like calculation of neutral oxygen vacancies was 0.8 eV off."}, "notes": ["The remaining notes are on the crystal's structure and ground state.", "The gap in r²SCAN is typically 20 to 30% too narrow, by our tests."], "values": {"host_band_gap_eV": 3.54, "stable_charges": [5, 4, 3, 2, 1, 0], "transition_levels": [{"charges": "+5/+4", "above_valence_band_eV": 0.03, "below_conduction_band_eV": 3.51}, {"charges": "+4/+3", "above_valence_band_eV": 0.3, "below_conduction_band_eV": 3.24}, {"charges": "+3/+2", "above_valence_band_eV": 1.23, "below_conduction_band_eV": 2.31}, {"charges": "+2/+1", "above_valence_band_eV": 1.77, "below_conduction_band_eV": 1.77}, {"charges": "+1/0", "above_valence_band_eV": 2.4, "below_conduction_band_eV": 1.13}], "formation_energy_with_fermi_level_at_valence_band_top_eV": {"+5": -4.48, "+4": -4.45, "+3": -4.15, "+2": -2.92, "+1": -1.15, "0": 1.26}, "formation_energy_with_fermi_level_in_mid_gap_eV": 0.62, "growth_for_these_energies": {"favours_the_defect": "most", "chemical_potentials_from_elements_at_0_K_eV": {"Cr": 0.0, "Li": -0.58}, "in_equilibrium_with": ["elemental Cr", "solid La₅Si₃N₉ from the Materials Project", "solid CrN from the Materials Project", "solid La₃Si₆N₁₁ from the Materials Project"]}, "unpaired_electrons": {"+5": 0, "+4": 1, "+3": 2, "+2": 3, "+1": 4, "0": 5}, "capture_of_a_carrier": {"charge_before": 2, "captures": "electron", "zero_phonon_line_eV": 1.77, "relaxation_energy_eV": 0.72, "mean_phonon_energy_meV": 68, "huang_rhys_factor": 10.6, "classical_barrier_to_nonradiative_capture_eV": 0.39, "emission_peak_if_radiative_eV": 1.05, "emission_width_at_300_K_eV": 0.56}}, "structure": {"cell": {"a": 11.043, "c": 5.586}, "sites": [["Li", "2c", 0, 0.5, 0], ["Li", "8i", 0.1153, 0.293, 0.1443], ["La", "2d", 0, 0.5, 0.5], ["La", "8i", 0.1178, 0.8773, 0.2672], ["Si", "8i", 0.1105, 0.7323, 0.7628], ["N", "4g", 0.2128, 0.7128, 0], ["N", "4h", 0.1722, 0.6722, 0.5], ["N", "8i", 0.0301, 0.3325, 0.8051], ["N", "8i", 0.1062, 0.8909, 0.734]], "relaxed_in": "r²SCAN", "starting_structure": "a calculated one from the Materials Project"}, "ground_state": {"method": "r²SCAN", "program": "our DFT code", "energy_above_hull_meV_per_atom": 0, "magnetic_order": "none"}, "notes_on_the_results": {"notes": ["Charges from +5 to −1 were calculated, in a supercell of 104 atoms whose images lie 11.2 Å apart. There, at one mean-value k-point, away from Γ, VASP relaxed 38 defect structures with PBEsol, and then, with r²SCAN, the best at each charge that the defect held. A relaxation stops, often at its first step in the second functional, once it is predicted to gain under 4 meV more in the first or 8 meV in the second, and that gain is counted. One that runs out of steps may have up to 50 meV left. The size correction (after Kumagai and Oba) uses a static permittivity of 17.3 to 18.5 by axis. Of two sites it is on the one that is lowest at a charge of +3, by 0.41 eV in PBEsol. Its other charges were started only there, and on another site its levels may differ.", "Aligned by the mean electrostatic potential, HSE06's valence-band top lies 0.54 eV below r²SCAN's, and its conduction-band bottom 0.11 eV above r²SCAN's, whose gap is 2.89 eV with the supercell's settings. Unless it is said below, a deep level stays put while those edges move, so its depth changes by that edge's shift.", "At a charge of +3, with two unpaired electrons and 92% of the atoms' spin on one Cr, it has 4 N at 1.88 Å, where Li had 4 N at 2.17 Å. At a charge of +2, with three unpaired electrons and 92% of the atoms' spin on one Cr, it has 4 N at 1.99 Å, where Li had 4 N at 2.17 Å. At a charge of +4, with one unpaired electron and 84% of the atoms' spin on one Cr, it has 4 N at 1.81 Å, where Li had 4 N at 2.17 Å. At a charge of +1, with four unpaired electrons and 91% of the atoms' spin on one Cr, it has 4 N at 2.09 Å, where Li had 4 N at 2.17 Å. At a charge of +5, it has 4 N at 1.75 Å, where Li had 4 N at 2.17 Å.", "At a charge of +2 the defect can capture an electron from the conduction-band bottom, which frees 1.77 eV. The atoms then move, by 1.9 amu^½ Å in mass-weighted distance, and give 0.72 eV to phonons, so the emission peaks at 1.05 eV. Of that relaxation, 0.21 eV is the correction for the cell's size, mostly for the ions' polarisation beyond it. The motion and its forces are only those within the cell. By the forces that set off that motion, the phonons' mean energy is 68 meV, and so the Huang–Rhys factor is 11. That makes the band 0.52 eV wide at half its height in the cold, and 0.56 eV at 300 K. The two states' parabolas cross 0.39 eV up, which is the classical barrier to capture without light. Any error in HSE06's gap passes into these energies. Stiff modes rule the phonons' mean energy, so the Huang–Rhys factor is a lower bound. This isn't the light of a transition within Cr's own d or f shells, which wasn't calculated. In our tests in GaN, this method's emission peaks were 0.15 to 0.9 eV too low.", "Where Cr has a partly filled d or f shell, its levels are less sure, since r²SCAN misplaces such a shell. Much of the conduction-band bottom lies on La, whose 4f levels r²SCAN misplaces, so the defect's levels are less sure than usual. That near the valence-band top, and at so high a charge, (+5/+4) may not lie in the gap at all, given the error of the correction for the cell's size. At a charge of +5 the correction for the cell's size is 3.3 eV. It takes the charge as a point, and hasn't been tested here at so high a charge, so what rests on that state is less sure than usual.", "N₂ is taken as no richer than at 1000 K and 1 bar, and all else is at 0 K. With the Fermi level less than 1.46 eV above the valence-band top its energy is below zero, so it would form until it had pushed the Fermi level back.", "The size correction reaches 3.3 eV, so the energy at a charge of +5 and +4 is less sure. The level (+5/+4) lies inside r²SCAN's own valence band, and would leave the gap if it moved with that edge to HSE06's. The level (+4/+3) lies inside r²SCAN's own valence band, and would leave the gap if it moved with that edge to HSE06's. By this method, the last hole at a charge of +5 and +4 is bound hardly more deeply, if at all, than one that traps itself in the perfect crystal, which gains perhaps 0.30 eV with its self-interaction avoided. So it may belong or pass to the host, and those charges may not be stable. Its structure at a charge of 0 isn't described here, and may differ by bonds that are broken or made. Only the nearest neighbours are listed, so longer bonds may be left out. HSE06 often makes so wide a gap too narrow, by a few tenths of an eV or, in the widest, by over 2 eV, so levels may lie further from one edge or both than is given, and one just inside the true gap may be missed. The edges' error also passes into the formation energies of charged states, and of those with a shallow or localised carrier."]}, "run_times": {"this_property": ["Our DFT code, r²SCAN single point (52 atoms, 12 k-points): 20 s on 4 vCPUs (Intel Xeon).", "Our DFT code, HSE06 single point with band energies (52 atoms, 12 k-points, bands at 2 k-points): 3.7 min on 32 vCPUs (Intel Xeon).", "Our DFT code, r²SCAN single point with band energies (52 atoms, 32 k-points, bands at 4 k-points): 20 s on 16 vCPUs (Intel Xeon).", "Our DFT code, r²SCAN DFPT Γ-point phonons, permittivity and Born charges with their ground state (52 atoms, 24 k-points, further k-points of its own for the field's response): 1.8 min on 16 vCPUs (AMD EPYC).", "pydefect, finite-size charge corrections, 42 runs: 2 to 3 s each on 4 vCPUs, summing to 1.8 min.", "Its runs, timed or not, include those on the perfect crystal, and any on an element, but not those behind its hull of competing phases."]}}